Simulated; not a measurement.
{"formula": "Ba2VN3", "space_group": "Cmce", "property": "point defect", "of": {"defect": "interstitial H"}, "method": {"name": "r²SCAN supercell at one k-point, searched from several starting structures in PBEsol, relaxed in VASP, given its energies by single points in our DFT code, corrected for its size, and set against HSE06's band edges", "program": "VASP 6.6.1 for the supercells' structures, with our DFT code for their energies, our DFT code for the band edges and the permittivity, and pydefect 0.10.1 for the correction", "known_error": "Hydrogen's levels were 0.07 eV from measured ones on average in eight semiconductors; formation energies were 0.5 eV off for Schottky and Frenkel pairs, nearly all in halides, and a like calculation of neutral oxygen vacancies was 0.8 eV off. All those tests but the oxygen vacancies' had VASP's energies for the supercells, and not our DFT code's. The cells weren't relaxed again in our DFT code, which would usually change the energies only slightly."}, "notes": ["Charges from +1 to −1 were calculated, in a supercell of 72 atoms whose images lie 10.6 Å apart. There, at one mean-value k-point, away from Γ, VASP relaxed eleven defect structures with PBEsol, and then, with r²SCAN, the best at each charge that the defect held. A relaxation stops, often at its first step in the second functional, once it is predicted to gain under 4 meV more in the first or 8 meV in the second, and that gain is counted. One that runs out of steps may have up to 50 meV left. The size correction (after Kumagai and Oba) uses a static permittivity of 18 to 26 by axis.", "Only its likeliest places were calculated, so a lower one may have been missed. Only the nearest neighbours are listed, so longer bonds may be left out. HSE06 often makes so wide a gap too narrow, by a few tenths of an eV or, in the widest, by over 2 eV, so levels may lie further from one edge or both than is given, and one just inside the true gap may be missed. The edges' error also passes into the formation energies of charged states, and of those with a shallow or localised carrier.", "The remaining notes are on the crystal's structure and ground state.", "The gap in r²SCAN is typically 20 to 30% too narrow, by our tests."], "caution": "The crystal's structure or ground state is in some doubt; see the notes after the results.", "structure": {"cell": {"a": 5.885, "b": 11.576, "c": 12.998}, "sites": [["Ba", "8f", 0, 0.0558, 0.1456], ["Ba", "8f", 0, 0.1411, 0.5775], ["V", "8f", 0, 0.245, 0.3321], ["N", "8e", 0.25, 0.277, 0.25], ["N", "8f", 0, 0.0961, 0.3658], ["N", "8f", 0, 0.1665, 0.9426]], "relaxed_in": "r²SCAN", "starting_structure": "a calculated one from the Materials Project"}, "values": {"host_band_gap_eV": 2.4, "stable_charges": [1, -1], "transition_levels": [{"charges": "+1/-1", "above_valence_band_eV": 1.9, "below_conduction_band_eV": 0.5}], "formation_energy_with_fermi_level_at_valence_band_top_eV": {"+1": -0.81, "-1": 3.0}, "formation_energy_with_fermi_level_in_mid_gap_eV": 0.39, "growth_for_these_energies": {"favours_the_defect": "most", "chemical_potentials_from_elements_at_0_K_eV": {"H": -0.71}, "in_equilibrium_with": ["H₂ gas at 1000 K and 1 bar"]}}, "ground_state": {"method": "r²SCAN", "program": "our DFT code", "energy_above_hull_meV_per_atom": 0, "magnetic_order": "none"}, "notes_on_the_results": {"notes": ["Aligned by the mean electrostatic potential, HSE06's valence-band top lies 0.40 eV below r²SCAN's, and its conduction-band bottom 0.26 eV above r²SCAN's, whose gap is 1.75 eV with the supercell's settings. Unless it is said below, a deep level stays put while those edges move, so its depth changes by that edge's shift.", "The formation energies and levels are from single points in our DFT code with r²SCAN, at the same k-point, on the structures that VASP relaxed: the perfect cell's and the defect's at charges of +1, 0 and −1, and also as the trapped electron distorts it. The elements' energies are our DFT code's too, as the chemical potentials are. The structures, the spins, the orbitals that decide which states count and the relaxation that follows a capture are VASP's. So are r²SCAN's own gap and band edges above.", "The level (+1/−1) takes more than one electron at once (negative U), and there the charge 0 lies 0.22 eV higher with its electron self-trapped (and its self-interaction taken out).", "At a charge of +1, it has 1 N at 1.04 Å. At a charge of −1, it has 4 Ba at 2.40 Å and 4 N at 2.65 to 2.77 Å.", "The following capture's numbers are only for information, and aren't settled, since one of its two states is never stable. At a charge of 0 the defect can capture a hole from the valence-band top, which frees 2.13 eV. The atoms then move, by 1.7 amu^½ Å in mass-weighted distance, and give 0.35 eV to phonons, so the emission peaks at 1.78 eV. Of that relaxation, 0.16 eV is the correction for the cell's size, mostly for the ions' polarisation beyond it. The motion and its forces are only those within the cell. By the forces that set off that motion, the phonons' mean energy is 78 meV, and so the Huang–Rhys factor is 4.4. That makes the band 0.39 eV wide at half its height in the cold, and 0.41 eV at 300 K. The two states' parabolas cross 2.3 eV up, which is the classical barrier to capture without light. Any error in HSE06's gap passes into these energies. This capture is at the level (+1/0), 2.13 eV above the valence-band top and 0.28 eV below the conduction-band bottom. That isn't among the levels above, since the state at a charge of 0 misses being stable by 0.22 eV where it comes nearest. In that state the electron traps itself. 33% of its orbital is on one V, with 39% in all on three more V, up to 5.9 Å away. The first V's 4 bonds to N, of 1.74 to 1.90 Å, lengthen by between 0.01 and 0.04 Å.", "With the Fermi level at the valence-band top, the formation energy is 1.32 eV at a charge of 0. By these runs that charge is never stable.", "H₂ is taken as no richer than at 1000 K and 1 bar, and all else is at 0 K. With the Fermi level less than 0.81 eV above the valence-band top its energy is below zero, so it would form until it had pushed the Fermi level back.", "The remaining notes are on the crystal's structure and ground state.", "Learned potentials relaxed some other structures of this formula and put them higher, and DFT didn't calculate them, so one may still be lower."]}, "run_times": {"this_property": ["Our DFT code, r²SCAN single point (24 atoms, 24 k-points): 13 s on 4 vCPUs (AMD EPYC).", "Our DFT code, HSE06 single point with band energies (24 atoms, 24 k-points, bands at 1 k-point): 3.1 min on 16 vCPUs (AMD EPYC).", "Our DFT code, r²SCAN single point with band energies (24 atoms, 75 k-points, bands at 4 k-points): 8 s on 16 vCPUs (AMD EPYC).", "Our DFT code, r²SCAN DFPT Γ-point phonons, permittivity and Born charges with their ground state (24 atoms, 48 k-points, further k-points of its own for the field's response): 1.9 min on 16 vCPUs (AMD EPYC).", "pydefect, finite-size charge corrections, 15 runs: 2 to 4 s each on 4 vCPUs, summing to 34 s.", "Our DFT code, r²SCAN single point, 5 runs (1 k-point): from 27 s (72 atoms) to 2.3 min (73 atoms, spin-polarised) on 4 vCPUs (Intel Xeon), summing to 5.4 min.", "Our DFT code, r²SCAN single point with band energies (24 atoms, 75 k-points, bands at 13 k-points): 31 s on 4 vCPUs (Intel Xeon).", "Its runs, timed or not, include those on the perfect crystal, and any on an element, but not those behind its hull of competing phases."]}}